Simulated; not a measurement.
{"formula": "BaSnGe3O9", "space_group": "P-6c2", "property": "infrared spectrum", "method": {"name": "r²SCAN, from the harmonic vibrations at Γ and the Born charges", "program": "dft", "known_error": "In our tests of r²SCAN on 200 measured infrared and Raman lines of 41 crystals, half of the frequencies were within 1.6% and nine in ten within 7%, soft ones worst, but no intensity was compared with a measurement."}, "notes": ["By symmetry, the optical modes are 7A1′ + 12E″, seen in Raman spectra alone; 6A2″, seen in infrared spectra alone; 15E′, seen in both Raman and infrared spectra; and 5A1″ + 9A2′, seen in neither.", "Only a few kinds of bond are examined in naming a mode's motion, so it may also stretch others.", "The lines are at their harmonic, transverse frequencies. Stability away from Γ wasn't calculated. Intensities are areas, averaged over directions and for a mole of the formula as it's written. A relative one has the largest as 100, and is null where symmetry forbids the line. Brackets give the direction of the field that is absorbed. Only the main shares of the kinetic energy are given.", "The values leave out spin–orbit coupling.", "The remaining notes are on the crystal's structure and ground state.", "The gap in r²SCAN is typically 20 to 30% too narrow, by our tests."], "values": {"infrared_active_lines": 21, "strongest_line_cm-1": 782, "its_intensity_km_per_mol": 2082, "total_intensity_km_per_mol": 8538, "highest_polar_longitudinal_frequency_cm-1": 911, "lines": [{"frequency_cm-1": 54, "symmetry": "A2″ (∥ c)", "relative_intensity": 2, "raman_active": false, "kinetic_energy": "Ba 76%"}, {"frequency_cm-1": 59, "symmetry": "A2′", "relative_intensity": null, "raman_active": false, "kinetic_energy": "Ba 83%"}, {"frequency_cm-1": 66, "symmetry": "E″", "relative_intensity": null, "raman_active": true, "kinetic_energy": "Ba 77%"}, {"frequency_cm-1": 87, "symmetry": "E″", "relative_intensity": null, "raman_active": true, "kinetic_energy": "O 78%, Ge 15%", "motion": "turns Ge₃O₉ groups"}, {"frequency_cm-1": 97, "symmetry": "E′ (⊥ c)", "relative_intensity": 6, "raman_active": true, "kinetic_energy": "Ba 69%, Ge 20%"}, {"frequency_cm-1": 109, "symmetry": "E′ (⊥ c)", "relative_intensity": 2, "raman_active": true, "kinetic_energy": "Ge 60%, O 33%", "motion": "shifts Ge₃O₉ groups"}, {"frequency_cm-1": 113, "symmetry": "E″", "relative_intensity": null, "raman_active": true, "kinetic_energy": "O 57%, Sn 29%"}, {"frequency_cm-1": 131, "symmetry": "A2″ (∥ c)", "relative_intensity": 0, "raman_active": false, "kinetic_energy": "O 92%", "motion": "bends Ge₃O₉ groups"}, {"frequency_cm-1": 144, "symmetry": "E″", "relative_intensity": null, "raman_active": true, "kinetic_energy": "Ge 47%, O 36%, Sn 17%"}, {"frequency_cm-1": 145, "symmetry": "A2′", "relative_intensity": null, "raman_active": false, "kinetic_energy": "Ge 53%, O 22%, Ba 16%", "motion": "turns Ge₃O₉ groups"}, {"frequency_cm-1": 148, "symmetry": "A1″", "relative_intensity": null, "raman_active": false, "kinetic_energy": "O 66%, Ge 34%"}, {"frequency_cm-1": 158, "symmetry": "E″", "relative_intensity": null, "raman_active": true, "kinetic_energy": "O 87%", "motion": "bends Ge₃O₉ groups"}, {"frequency_cm-1": 162, "symmetry": "A1′", "relative_intensity": null, "raman_active": true, "kinetic_energy": "Ge 85%, O 15%", "motion": "turns Ge₃O₉ groups"}, {"frequency_cm-1": 169, "symmetry": "E′ (⊥ c)", "relative_intensity": 1, "raman_active": true, "kinetic_energy": "Ge 38%, O 32%, Sn 31%", "motion": "bends Ge₃O₉ groups"}, {"frequency_cm-1": 177, "symmetry": "E″", "relative_intensity": null, "raman_active": true, "kinetic_energy": "O 64%, Ge 17%"}, {"frequency_cm-1": 205, "symmetry": "E′ (⊥ c)", "relative_intensity": 4, "raman_active": true, "kinetic_energy": "Ge 52%, O 47%", "motion": "bends Ge₃O₉ groups"}, {"frequency_cm-1": 207, "symmetry": "A2′", "relative_intensity": null, "raman_active": false, "kinetic_energy": "Sn 43%, O 36%, Ge 21%"}, {"frequency_cm-1": 209, "symmetry": "A1″", "relative_intensity": null, "raman_active": false, "kinetic_energy": "O 74%, Ge 26%"}, {"frequency_cm-1": 223, "symmetry": "A2′", "relative_intensity": null, "raman_active": false, "kinetic_energy": "O 45%, Ge 28%, Sn 26%", "motion": "bends Ge₃O₉ groups"}, {"frequency_cm-1": 229, "symmetry": "A2″ (∥ c)", "relative_intensity": 27, "raman_active": false, "kinetic_energy": "Sn 52%, O 46%"}, {"frequency_cm-1": 229, "symmetry": "E′ (⊥ c)", "relative_intensity": 3, "raman_active": true, "kinetic_energy": "Ge 49%, O 32%, Sn 19%", "motion": "bends Ge₃O₉ groups"}, {"frequency_cm-1": 248, "symmetry": "A1′", "relative_intensity": null, "raman_active": true, "kinetic_energy": "O 77%, Ge 23%", "motion": "bends Ge₃O₉ groups"}, {"frequency_cm-1": 266, "symmetry": "E′ (⊥ c)", "relative_intensity": 5, "raman_active": true, "kinetic_energy": "O 71%, Ge 25%", "motion": "bends Ge₃O₉ groups"}, {"frequency_cm-1": 279, "symmetry": "E″", "relative_intensity": null, "raman_active": true, "kinetic_energy": "O 62%, Ge 36%", "motion": "bends Ge₃O₉ groups"}, {"frequency_cm-1": 296, "symmetry": "E′ (⊥ c)", "relative_intensity": 39, "raman_active": true, "kinetic_energy": "O 86%", "motion": "bends Ge₃O₉ groups"}, {"frequency_cm-1": 313, "symmetry": "A2″ (∥ c)", "relative_intensity": 2, "raman_active": false, "kinetic_energy": "O 73%, Ge 20%", "motion": "bends Ge₃O₉ groups"}, {"frequency_cm-1": 321, "symmetry": "E″", "relative_intensity": null, "raman_active": true, "kinetic_energy": "O 76%, Ge 15%", "motion": "bends Ge₃O₉ groups"}, {"frequency_cm-1": 344, "symmetry": "A1″", "relative_intensity": null, "raman_active": false, "kinetic_energy": "O 87%", "motion": "bends Ge₃O₉ groups"}, {"frequency_cm-1": 369, "symmetry": "A1′", "relative_intensity": null, "raman_active": true, "kinetic_energy": "Ge 64%, O 36%", "motion": "bends Ge₃O₉ groups"}, {"frequency_cm-1": 380, "symmetry": "A2′", "relative_intensity": null, "raman_active": false, "kinetic_energy": "Ge 55%, O 32%", "motion": "bends Ge₃O₉ groups"}, {"frequency_cm-1": 397, "symmetry": "E′ (⊥ c)", "relative_intensity": 12, "raman_active": true, "kinetic_energy": "O 95%", "motion": "bends Ge₃O₉ groups"}, {"frequency_cm-1": 418, "symmetry": "E″", "relative_intensity": null, "raman_active": true, "kinetic_energy": "O 86%", "motion": "bends Ge₃O₉ groups"}, {"frequency_cm-1": 426, "symmetry": "E′ (⊥ c)", "relative_intensity": 15, "raman_active": true, "kinetic_energy": "O 82%", "motion": "bends Ge₃O₉ groups"}, {"frequency_cm-1": 451, "symmetry": "A2′", "relative_intensity": null, "raman_active": false, "kinetic_energy": "O 85%", "motion": "bends Ge₃O₉ groups"}, {"frequency_cm-1": 453, "symmetry": "E″", "relative_intensity": null, "raman_active": true, "kinetic_energy": "O 70%, Sn 17%", "motion": "bends Ge₃O₉ groups"}, {"frequency_cm-1": 455, "symmetry": "A2″ (∥ c)", "relative_intensity": 4, "raman_active": false, "kinetic_energy": "O 72%, Ge 18%", "motion": "bends Ge₃O₉ groups"}, {"frequency_cm-1": 474, "symmetry": "A1′", "relative_intensity": null, "raman_active": true, "kinetic_energy": "O 92%", "motion": "bends Ge₃O₉ groups"}, {"frequency_cm-1": 481, "symmetry": "A1″", "relative_intensity": null, "raman_active": false, "kinetic_energy": "O 87%", "motion": "bends Ge₃O₉ groups"}, {"frequency_cm-1": 503, "symmetry": "A2′", "relative_intensity": null, "raman_active": false, "kinetic_energy": "O 93%", "motion": "stretches Ge–O symmetrically"}, {"frequency_cm-1": 504, "symmetry": "A1′", "relative_intensity": null, "raman_active": true, "kinetic_energy": "O 95%", "motion": "stretches Ge–O symmetrically"}, {"frequency_cm-1": 540, "symmetry": "E′ (⊥ c)", "relative_intensity": 2, "raman_active": true, "kinetic_energy": "O 61%, Ge 39%", "motion": "stretches Ge–O"}, {"frequency_cm-1": 545, "symmetry": "E′ (⊥ c)", "relative_intensity": 49, "raman_active": true, "kinetic_energy": "O 60%, Ge 38%", "motion": "stretches Ge–O"}, {"frequency_cm-1": 759, "symmetry": "E′ (⊥ c)", "relative_intensity": 78, "raman_active": true, "kinetic_energy": "O 88%", "motion": "stretches Ge–O"}, {"frequency_cm-1": 767, "symmetry": "E″", "relative_intensity": null, "raman_active": true, "kinetic_energy": "O 84%, Ge 16%", "motion": "stretches Ge–O antisymmetrically"}, {"frequency_cm-1": 782, "symmetry": "A2″ (∥ c)", "relative_intensity": 100, "raman_active": false, "kinetic_energy": "O 84%, Ge 16%", "motion": "stretches Ge–O antisymmetrically"}, {"frequency_cm-1": 802, "symmetry": "E′ (⊥ c)", "relative_intensity": 41, "raman_active": true, "kinetic_energy": "O 89%", "motion": "stretches Ge–O"}, {"frequency_cm-1": 812, "symmetry": "A2′", "relative_intensity": null, "raman_active": false, "kinetic_energy": "O 92%", "motion": "stretches Ge–O antisymmetrically"}, {"frequency_cm-1": 817, "symmetry": "A1′", "relative_intensity": null, "raman_active": true, "kinetic_energy": "O 91%", "motion": "stretches Ge–O antisymmetrically"}, {"frequency_cm-1": 825, "symmetry": "E″", "relative_intensity": null, "raman_active": true, "kinetic_energy": "O 87%", "motion": "stretches Ge–O antisymmetrically"}, {"frequency_cm-1": 866, "symmetry": "A2′", "relative_intensity": null, "raman_active": false, "kinetic_energy": "O 91%", "motion": "stretches Ge–O"}, {"frequency_cm-1": 890, "symmetry": "E′ (⊥ c)", "relative_intensity": 13, "raman_active": true, "kinetic_energy": "O 97%", "motion": "stretches Ge–O"}, {"frequency_cm-1": 893, "symmetry": "A1′", "relative_intensity": null, "raman_active": true, "kinetic_energy": "O 93%", "motion": "stretches Ge–O"}, {"frequency_cm-1": 895, "symmetry": "E′ (⊥ c)", "relative_intensity": 4, "raman_active": true, "kinetic_energy": "O 97%", "motion": "stretches Ge–O"}, {"frequency_cm-1": 916, "symmetry": "A1″", "relative_intensity": null, "raman_active": false, "kinetic_energy": "O 85%", "motion": "stretches Ge–O antisymmetrically"}]}, "structure": {"cell": {"a": 6.927, "c": 10.302}, "sites": [["Ba", "2a", 0, 0, 0], ["Sn", "2c", "1/3", "2/3", 0], ["Ge", "6k", 0.4453, 0.0389, 0.25], ["O", "6k", 0.3979, 0.268, 0.25], ["O", "12l", 0.0989, 0.4092, 0.1091]], "relaxed_in": "r²SCAN", "starting_structure": "a measured one from the Crystallography Open Database"}, "ground_state": {"method": "r²SCAN", "program": "dft", "energy_above_hull_meV_per_atom": 7, "magnetic_order": "none"}, "notes_on_the_results": {"notes": ["The Born charges, as means over directions and each element's atoms, are 2.75 for Ba, 4.20 for Sn, 3.30 for Ge and −1.87 for O. A line's dipole needn't follow from the mean Born charges, since their principal values run from −2.99 to −1.08 for O."]}, "run_times": {"this_property": ["r²SCAN DFPT Γ-point phonons, permittivity and Born charges with their ground state (28 atoms, 48 k-points, further k-points of its own for the field's response): 2.0 min on 16 vCPUs (AMD EPYC)."]}}